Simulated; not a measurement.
{"fragment": "CHC(CF3)O", "formula": "C3HOF3", "face": "Ir(111)", "about": "Part of a network of reactions for the thermal atomic layer deposition of Ir on itself. The slab was cut from the crystal at rev-vdW-DF2's lattice (a = 3.859 Å), and is 11.1 Å thick, with its lowest 67% of atoms held. In rev-vdW-DF2's tests of this slab with Cl, CO and an adatom, a finer k-mesh than the energies' moved an energy of adsorption by up to 0.02 eV (1.0%), a wider cell (where the site was the same) by 0.05 eV (2.3%), and more held layers by 0.06 eV (2.9%), where the percentages are of those energies' mean size.", "method": "Plane-wave PAW DFT. rev-vdW-DF2 made the structures and vibrations, from starts that learned potentials proposed, and r²SCAN+rVV10, optB88-vdW and RPBE are single points on those structures. optB88-vdW is close kin to rev-vdW-DF2, so their agreement shows little, and RPBE has no dispersion, so it binds large fragments too weakly. A star marks what is adsorbed. Each fragment is alone in its cell on a clean face, where a film that grows is crowded and rough. Energies are electronic, with no zero-point energy unless they say so. The slab is Ir96, with its lowest 64 atoms held, in a cell of 1.03 nm² by 30 Å, with a dipole correction. Its k-mesh is 2×2 shifted for structures and 3×3 shifted for energies, which are extrapolated from a Gaussian smearing of 0.2 eV. Each energy had a search for lower electronic states. rev-vdW-DF2's also tested for a magnet, and the other methods have spin only where it found one. Free molecules and solids were relaxed in rev-vdW-DF2 too, in cells and meshes of their own, and each method has one cutoff for them and the slab. Atoms count as bonded within 1.22 times the sum of their covalent radii plus 0.1 Å, and hollows of different stacking aren't told apart. Wavenumbers are with the slab held still, so by the reduced mass the stretch of a bond to one of its atoms is too low, by up to about half where that atom is much the lighter.", "search": "The learned potential PET-MAD relaxed 112 starts, which were made by docking it at random sites. It then tried 96 changes to the lowest. Another learned potential relaxed 144 more starts. DFT relaxed 5 of the proposed structures.", "known_errors": ["Against 9 binding energies of H, O and small molecules on Ru, Rh and Ir, derived from measurements, the mean absolute error was 0.33 eV (29% of the mean size) in rev-vdW-DF2, 0.49 (43%) in r²SCAN+rVV10, 0.33 (29%) in optB88-vdW and 0.29 (25%) in RPBE. In rev-vdW-DF2, all of them were too strong. RPBE's error is mostly that of NH₃ and two alkanes, which it binds too weakly or not at all. In rev-vdW-DF2, 7 differences between them of over 0.2 eV (0.61 on average) were 25% off, and 100% had the right sign. So rev-vdW-DF2 missed our pass mark (0.2 eV and 25%, with differences under 50% off and 85% right in sign). Trends between faces are barely tested. No measured case had a halogen, a precursor or a large ligand, or was on Mo or a compound.", "A random 75 early fragments were searched again, about three times as hard and from another seed. In rev-vdW-DF2 that found a state over 0.1 eV lower (3% of a mean formation energy) in 6 of them, by at most 0.8 eV. The larger ones among them had had about 50 to 65 starts on PET-MAD, where later ones have 112."], "first_starts_that_became_something_else_on_PET-MAD": {"CC(CF3)O* + H*": 14, "cyclo[C(CF3)CHO]*": 1, "CHC(CF2)O* + F*": 1}, "formation_energy_eV": {"reaction": "3 CH4(g) + H2O(g) + 3 HF(g) → CHC(CF3)O* + 8 H2(g)", "rev-vdW-DF2": 4.53, "r²SCAN+rVV10": 4.74, "optB88-vdW": 4.42, "RPBE": 6.18, "range": "1.76 eV, 35% of their mean size (0.32 eV without RPBE)", "signs": "agree"}, "in_rev-vdW-DF2": {"bonded": "C to 2 Ir; O to 1 Ir", "bonds_to_the_slab_Å": {"C1–Ir(s)": [2.13, 2.13], "O4–Ir(s)": [2.08]}, "own_bonds_Å": {"C1–H2": 1.1, "C1–C3": 1.43, "C3–O4": 1.26, "C3–C5": 1.54, "C5–F6": 1.35, "C5–F7": 1.34, "C5–F8": 1.35}, "bader_charge_e": -0.46, "bader_charges_e": {"C1": -0.25, "H2": 0.06, "C3": 0.81, "O4": -1.02, "C5": 1.78, "F6": -0.61, "F7": -0.62, "F8": -0.61}, "work_function_eV": {"clean": 5.75, "with_it": 5.78}, "d_band_centre_of_the_bonded_atoms_when_clean_eV": -2.13, "largest_move_of_a_slab_atom_Å": 0.1, "wavenumbers_cm-1": "16 22 62 155 173 181 251 318 353 481 490 539 619 685 694 807 843 1077 1087 1138 1189 1310 1464 2991", "poses_and_their_eV_above_it_on_the_structures_mesh": [["C to 2 Ir; O to 1 Ir", 0.0], ["C to 2 Ir; O to 1 Ir", 0.03], ["C to 2 Ir; C to 1 Ir; O to 1 Ir", 0.1]], "structure_Å": "C1 0.00 0.00 1.73; H2 0.00 -0.93 2.32; C3 0.00 1.17 2.55; O4 0.00 2.36 2.12; C5 0.01 1.01 4.08; F6 1.08 0.27 4.46; F7 0.04 2.18 4.72; F8 -1.11 0.34 4.47; Ir(s) -1.37 0.09 0.10; Ir(s) 1.36 0.09 0.10; Ir(s) -0.01 2.51 0.05"}, "run_times": ["a search for a fragment's poses with the learned potential PET-MAD (104 atoms): 893 s on 16 vCPUs (AMD EPYC).", "relaxations with a learned potential, and not DFT (104 atoms): 32 s on one shared H100.", "rev-vdW-DF2 relaxation of a slab, 6 runs (96 to 104 atoms): 58 to 1,479 s each on 16 vCPUs (AMD EPYC, Intel Xeon).", "rev-vdW-DF2 single point on a slab, with a search for lower electronic states, 4 runs (96 to 104 atoms): 37 to 1,724 s each on 16 vCPUs (AMD EPYC, Intel Xeon).", "r²SCAN+rVV10 single point on a slab, with a search for lower electronic states, 2 runs (96 to 104 atoms): 276 to 537 s each on 16 vCPUs (AMD EPYC, Intel Xeon).", "optB88-vdW single point on a slab, with a search for lower electronic states, 2 runs (96 to 104 atoms): 70 to 88 s each on 16 vCPUs (AMD EPYC).", "RPBE single point on a slab, with a search for lower electronic states, 2 runs (96 to 104 atoms): 52 to 231 s each on 16 vCPUs (AMD EPYC, Intel Xeon).", "rev-vdW-DF2 force constants of an adsorbate by finite differences in the DFT code, 2 runs (104 atoms): 936 to 2,030 s each on 16 vCPUs (Intel Xeon)."]}